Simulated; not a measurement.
{"formula": "Cu2ZrF8", "space_group": "I222", "property": "effective masses", "method": {"name": "r²SCAN without spin–orbit coupling or phonons, as the bare bands' conductivity masses, averaged over each edge's carriers at 300 K", "program": "The DFT code and BoltzTraP2 26.3.1"}, "notes": ["A carrier's mass is the harmonic mean over directions.", "The distance to the next band is the least at one k-point, among the states within 0.1 eV of the edge.", "The moments are held in their order, which a real crystal may have lost at 300 K. Another order, even of nearly the same energy, can halve or double a heavy mass.", "Values are capped at 50 mₑ. A heavier mass is only rough, and the interpolation's noise can make it far too light.", "The remaining notes are on the crystal's structure and ground state.", "r²SCAN can choose the wrong magnetic order, or give one to a crystal that really has none."], "caution": "Some of these results are doubtful; see the notes after them.", "values": {"electron_mass_mₑ": "over 50", "electron_masses_by_direction_mₑ": {"along b": 25, "along a": "over 50", "along c": "over 50"}, "electron_density_of_states_mass_mₑ": 30, "effective_density_of_conduction_states_at_300_K_per_cm3": 4.2e+21, "distance_to_the_next_conduction_band_of_its_spin_eV": 0.0, "hole_mass_mₑ": 24, "hole_masses_by_direction_mₑ": {"along b": 12, "along a": 23, "along c": "over 50"}, "hole_density_of_states_mass_mₑ": 15, "effective_density_of_valence_states_at_300_K_per_cm3": 1.5e+21, "distance_to_the_next_valence_band_of_its_spin_eV": 0.0}, "structure": {"cell": {"a": 5.182, "b": 5.413, "c": 9.883}, "sites": [["Cu", "4i", 0, 0, 0.268], ["Zr", "2b", 0.5, 0, 0], ["F", "8k", 0.1698, 0.1973, 0.6022], ["F", "8k", 0.2203, 0.1415, 0.8642]], "relaxed_in": "r²SCAN", "starting_structure": "a calculated one from the Alexandria database"}, "ground_state": {"method": "r²SCAN", "program": "dft", "energy_above_hull_meV_per_atom": 38, "magnetic_order": "antiferromagnetic"}, "notes_on_the_results": {"notes": ["Electrons: 24.6 mₑ along b, 110 along a and 120 along c, with a harmonic mean of 52. Their density-of-states mass, with all bands and valleys, is 30.4 mₑ. At the edge's own wavevector, the next band of its spin lies 0.02 eV higher. Among the states within 0.1 eV of the edge, that vertical distance falls to zero.", "Holes: 12.5 mₑ along b, 23.4 along a and over 5900 along c, with a harmonic mean of 24.4. Their density-of-states mass, with all bands and valleys, is 15.0 mₑ. At the edge's own wavevector, the next band of its spin lies 0.14 eV lower. Among the states within 0.1 eV of the edge, that vertical distance falls to zero.", "The gap of these bands, 2.09 eV, is well under HSE06's, 5.44, but HSE06 can overstate the gaps of such compounds, so either may be the nearer.", "The magnetic cell is twice as large as the crystal's primitive cell. That folds the bands, so the next band can be the same one, brought from another wavevector.", "The remaining notes are on the crystal's structure and ground state.", "Without a U, the gap in r²SCAN of a compound with moments on an open d shell can be several times too narrow."], "on_the_method": {"known_error": "We have no test on magnets or on bands as narrow as its electrons' and holes', whose masses depend strongly on the functional, and whose real carriers often hop as small polarons."}}, "run_times": {"this_property": ["r²SCAN single point with band energies, 5 runs (22 atoms, 150 k-points, spin-polarised): from 36 s (bands at 2 k-points) to 2.1 min (bands at 320 k-points) on 16 vCPUs (AMD EPYC), summing to 6.2 min.", "BoltzTraP2, band interpolation and Boltzmann transport (22 atoms, 12 bands, 78 irreducible k-points): 6 s on 4 vCPUs (AMD EPYC).", "Together these used 99 vCPU-minutes."]}}